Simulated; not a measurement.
{"formula": "WTe2", "space_group": "P-6m2", "property": "second-order optical susceptibility", "method": {"name": "r²SCAN perturbation theory to third order, for the electrons at low frequency with the ions held, on the structure from r²SCAN+rVV10", "program": "The DFT code, with our own scripts for the figures over directions", "known_error": "In our tests on CdTe, ZnGeP₂, GaAs and ZnO, whose gaps in r²SCAN are under 1.5 eV, the largest entries were 1.2, 1.2, 1.35 and 3.2 times those measured with infrared light (ZnO's by Zu et al., arXiv:2304.14532), and a smaller entry was far rougher."}, "notes": ["The response has local fields but no excitons, and keeps r²SCAN's own gap, which is about 1.1 eV on its k-mesh, though a mesh can miss the band edges.", "d is half of χ⁽²⁾, in Voigt's notation with x along a and z along c. Symmetry, and Kleinman's at low frequency, gives the entries that aren't listed, and all change sign in the inverted crystal.", "A powder's d is Kurtz and Perry's root mean square over orientations, which ignores phase matching. The largest d is a size, without its sign.", "Miller's ratio is the powder's d over the cube of the mean linear susceptibility.", "A direction in square brackets is a lattice vector's.", "The values leave out spin–orbit coupling.", "The remaining notes are on the crystal's structure and ground state.", "Without spin–orbit coupling, a narrow gap in r²SCAN+rVV10 of a compound of Sb, Te, Hg or Tl can be too wide as well as too narrow.", "With spin–orbit coupling a gap in r²SCAN+rVV10 is usually too narrow, so it needn't be nearer the real one than the gap without."], "caution": "Some of these results are doubtful; see the notes after them.", "values": {"powder_d_pm_per_V": 4.83, "largest_d_with_pump_and_harmonic_polarised_alike_pm_per_V": 7.0, "light_polarised_for_that_d": "along [1 −1 0]", "d_pm_per_V": {"d22": 7.0}, "refractive_indices_for_light_polarised": {"across c": 4.119, "along c": 2.583}, "miller_ratio_pm_per_V": 0.002}, "structure": {"cell": {"a": 3.538, "c": 22.061}, "sites": [["W", "1a", 0, 0, 0], ["W", "2h", "1/3", "2/3", 0.3222], ["Te", "2g", 0, 0, 0.2406], ["Te", "2g", 0, 0, 0.4038], ["Te", "2h", "1/3", "2/3", 0.0816]], "relaxed_in": "r²SCAN+rVV10", "starting_structure": "a calculated one from the Alexandria database"}, "ground_state": {"method": "r²SCAN+rVV10", "program": "dft", "energy_above_hull_meV_per_atom": 42, "magnetic_order": "none"}, "notes_on_the_results": {"notes": ["The k-points, the basis and the real-space grids leave an error of up to about 6% of the largest entry of χ⁽²⁾. That is the program's own bound, whose part from the k-points was 2 to 25 times the true error in our tests.", "The remaining notes are on the crystal's structure and ground state.", "In a separate calculation of its elastic constants at 0 K, a strain lowered the structure's energy, so it came out mechanically unstable. These values are for it undistorted.", "The crystal lies 42 meV per atom above another structure of this formula, one from the Materials Project in space group Pmn2_1."]}, "run_times": {"this_property": ["r²SCAN DFPT Raman tensors and χ⁽²⁾ with their ground state, 2 runs (9 atoms): 23 min (49 k-points, 288-point k-mesh for the field's response in a reduced basis) and 2.2 h (162 k-points, 1,936-point k-mesh for the field's response in a reduced basis) on 16 vCPUs (Intel Xeon)."]}}